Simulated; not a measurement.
{"material": "Re(0001) on ZnF₂(110) (rutile structure)", "family": "metal films on oxides and halides", "design": {"metal": "Re(0001)", "substrate": "ZnF2(110)"}, "interface": "Re(0001) on ZnF₂(110) (rutile structure)", "metal_structure": "hcp", "model": "A clean film on a clean face, at 0 K. It is strained to a common cell with at least six of its atoms to a layer, and never to a smaller one or a multiple of that, even where the two lattices match, so it usually meets the face at many different sites. The work of adhesion is the work to part them, or twice the metal's surface energy if that is less. The contact angle follows from it by the Young–Dupré equation.", "method": "r²SCAN+rVV10 with PAW at 450 eV, in the DFT code. The learned potential PET-MAD searched for the face's reconstruction and the film's placing, and DFT relaxed the lowest that it found, with the ceramic's lower half held and the film's outer layers rigid. There is no dipole correction. Each material's crystal and surface energy, and an insulator's band edges, were calculated once beforehand, and aren't among this design's timed runs.", "check_against_measurements": {"summary": "The work of adhesion was compared with published wetting, mostly read at second hand (Harding 1970, Ogino 1973, Li 1992, Gladkikh 2015, and others). Nearly all is of liquid drops, whose works were divided by 0.78, the median ratio of the liquids' measured tensions to the calculated surface energies. On 46 pairs, changes were 0.73 J/m² off, against 0.84 for predicting none, but changes of substrate alone were no better than predicting none, and Fe, Co and Ni on silica came out about 1 J/m² too low. So the least change is supported only for a change of metal. A single contact angle, fitted to all pairs, does better, at 0.60. Pairs that reacted in the laboratory were left out, though some are allowed here, such as Ti on MgO. The angle was not scored, and the height and the barrier are unchecked. Three pairs that were found later, on Y₂O₃ and BaTiO₃, were missed by 0.4 to 0.6 J/m², and leave those figures nearly as they are. Only 16 of the listed crystals were compared, so the rest are unchecked, as are films of Sb, Bi and compounds.", "properties": {"work of adhesion": {"bar": "missed, with an error in a change of 0.73 J/m² where at most 0.45 was allowed, and 73% of signs right where 80% were needed", "least_change_taken_as_resolved": "0.8 J/m²"}}, "failed": {"a work of adhesion's change between two substrates": "an error in a change of 0.68 J/m², against a bar of 0.45 and 0.60 for predicting no change"}}, "work_of_adhesion_J_per_m2": 0.88, "work_to_part_J_per_m2": 0.88, "work_to_part_before_sides_relax_J_per_m2": 1.73, "work_to_part_by_PET_MAD_J_per_m2": 0.74, "given_back_as_sides_relax_J_per_m2": {"film": 0.04, "ceramic": 0.82}, "contact_angle_degrees": 137, "metal_surface_energy_J_per_m2": 3.21, "ceramic_surface_energy_mean_of_both_faces_J_per_m2": 0.74, "first_layer_above_highest_ceramic_atom_angstrom": 2.12, "first_layer_to_nearest_ceramic_atom": {"Re–F": {"least_angstrom": 2.21, "mean_angstrom": 2.89, "film_atoms": 12, "film_atoms_near_the_least": 4, "near_means_within_angstrom": 0.35}, "Re–Zn": {"least_angstrom": 2.65, "mean_angstrom": 3.41, "film_atoms": 12, "film_atoms_near_the_least": 2, "near_means_within_angstrom": 0.35}}, "in_the_top_angstrom_of_a_cell_of_the_bare_face": "1 F", "area_angstrom2": 82.6, "film_principal_strains": [0.0442, 0.0048], "angle_as_laid_between_film_shortest_in_plane_bond_and_face_shortest_repeat_degrees": 23.0, "k_mesh": [4, 2, 1], "electron_barrier_with_HSE06_edges_eV": 1.96, "ceramic_HSE06_gap_on_its_mesh_eV": 6.19, "barrier_range_over_the_middle_atoms_eV": 2.05, "barrier_definition": "The bulk's HSE06 conduction edge, lined up on the electrostatic potential at the slab's middle atoms, less the slab's r²SCAN+rVV10 Fermi level. The range is the span of those atoms' line-ups. That span is between single sites of a thin, relaxed slab, and isn't the mean's error. In 173 test designs the innermost atoms alone moved the mean by at most about 0.25 eV.", "bulk_HSE06_and_r2SCAN_edges_seconds_on_16_CPUs": 20, "crystals": ["ZnF₂ is indexed in P42/mnm, with a = 4.683 Å, c = 3.118 Å, as DFT relaxed it. It started from the Crystallography Open Database's entry 2103615, which PET-MAD relaxed first."], "structure_relaxed_by_PET_MAD": {"cell_angstrom": [[-6.623, 3.118, 0.0], [-6.623, -9.355, 0.0], [0.0, 0.0, 28.802]], "elements": ["F", "F", "F", "F", "F", "F", "F", "F", "F", "F", "F", "F", "Zn", "Zn", "Zn", "Zn", "Zn", "Zn", "Zn", "Zn", "F", "F", "F", "F", "F", "F", "F", "F", "F", "F", "F", "F", "F", "F", "F", "F", "Zn", "Zn", "Zn", "Zn", "Zn", "Zn", "Zn", "Zn", "F", "F", "F", "F", "F", "F", "F", "F", "F", "F", "F", "F", "F", "F", "F", "F", "Zn", "Zn", "Zn", "Zn", "Zn", "Zn", "Zn", "Zn", "F", "F", "F", "F", "Re", "Re", "Re", "Re", "Re", "Re", "Re", "Re", "Re", "Re", "Re", "Re", "Re", "Re", "Re", "Re", "Re", "Re", "Re", "Re", "Re", "Re", "Re", "Re", "Re", "Re", "Re", "Re", "Re", "Re", "Re", "Re", "Re", "Re", "Re", "Re", "Re", "Re", "Re", "Re", "Re", "Re", "Re", "Re", "Re", "Re", "Re", "Re"], "positions_angstrom": [[-9.934, -6.24, 5.5], [-9.934, -3.122, 5.5], [-3.312, -0.003, 5.5], [-3.312, -3.122, 5.5], [-12.018, -4.679, 6.632], [-5.395, -4.679, 6.632], [-5.395, 1.558, 6.632], [-5.395, -1.56, 6.632], [-7.851, -4.679, 6.632], [-7.851, -1.56, 6.632], [-7.851, -7.797, 6.632], [-1.228, -1.56, 6.632], [-6.623, -6.238, 6.827], [-6.623, -3.12, 6.827], [-6.623, 3.117, 6.827], [-6.623, -0.001, 6.827], [-9.934, -4.68, 6.641], [-9.934, -1.562, 6.641], [-3.312, 1.556, 6.641], [-3.312, -1.562, 6.641], [-9.934, -6.238, 8.071], [-9.934, -3.12, 8.071], [-3.311, -0.001, 8.071], [-3.311, -3.12, 8.071], [-6.623, -6.237, 8.789], [-6.623, -3.119, 8.789], [-0.0, -0.0, 8.789], [-6.623, -0.0, 8.789], [-8.628, -4.678, 10.085], [-8.628, -1.559, 10.085], [-8.628, -7.796, 10.085], [-2.005, -1.559, 10.085], [-11.24, -4.678, 10.085], [-4.617, -4.678, 10.085], [-4.617, 1.559, 10.085], [-4.617, -1.559, 10.085], [-9.934, -6.237, 10.085], [-9.934, -3.118, 10.085], [-3.311, 0.0, 10.085], [-3.311, -3.118, 10.085], [-6.623, -4.678, 10.085], [-6.623, -1.559, 10.085], [-6.623, -7.796, 10.085], [-6.623, 1.559, 10.085], [-6.628, -6.238, 11.41], [-6.611, -3.101, 11.533], [-6.642, 3.1, 11.533], [-6.628, -0.002, 11.469], [-9.934, -6.238, 12.09], [-9.92, -3.124, 12.092], [-3.35, -0.017, 12.119], [-3.264, -3.105, 12.12], [-11.968, -4.637, 13.457], [-5.302, -4.737, 13.479], [-5.38, 1.537, 13.591], [-5.286, -1.545, 13.62], [-7.9, -4.725, 13.464], [-7.863, -1.547, 13.622], [-7.944, -7.744, 13.507], [-1.336, -1.579, 13.625], [-6.624, -6.241, 13.384], [-6.584, -3.147, 13.596], [-0.031, 0.021, 13.599], [-6.623, -0.003, 13.446], [-9.933, -4.682, 13.326], [-3.268, -4.717, 13.319], [-3.352, 1.592, 13.32], [-3.31, -1.562, 13.404], [-10.186, -6.162, 14.647], [-9.698, -3.203, 14.653], [-3.248, 0.148, 14.669], [-3.394, -3.283, 14.669], [-10.221, -0.801, 16.772], [-7.426, -1.22, 16.751], [-11.362, 1.704, 16.799], [-11.91, -3.272, 16.78], [-9.154, -3.458, 16.735], [-13.013, -0.704, 16.74], [-13.504, -5.582, 16.738], [-10.746, -5.903, 16.743], [-14.618, -3.0, 16.784], [-15.143, -7.952, 16.793], [-12.468, -8.186, 16.757], [-16.283, -5.442, 16.759], [-11.686, -1.627, 18.832], [-8.931, -1.897, 18.814], [-12.795, 0.965, 18.836], [-13.335, -3.962, 18.836], [-10.571, -4.242, 18.814], [-14.445, -1.36, 18.827], [-14.988, -6.302, 18.833], [-12.228, -6.558, 18.822], [-16.107, -3.719, 18.836], [-10.028, 0.704, 18.867], [-13.88, -8.913, 18.841], [-17.745, -6.037, 18.849], [-10.219, -0.925, 21.077], [-7.46, -1.185, 21.077], [-11.323, 1.674, 21.077], [-11.875, -3.264, 21.077], [-9.115, -3.524, 21.077], [-12.978, -0.665, 21.077], [-13.53, -5.603, 21.077], [-10.771, -5.863, 21.077], [-14.634, -3.004, 21.077], [-15.186, -7.942, 21.077], [-12.426, -8.201, 21.077], [-16.29, -5.343, 21.077], [-11.69, -1.618, 23.302], [-8.931, -1.878, 23.302], [-12.794, 0.98, 23.302], [-13.346, -3.957, 23.302], [-10.587, -4.217, 23.302], [-14.45, -1.358, 23.302], [-15.002, -6.296, 23.302], [-12.242, -6.556, 23.302], [-16.106, -3.697, 23.302], [-10.035, 0.721, 23.302], [-13.898, -8.894, 23.302], [-17.761, -6.036, 23.302]]}, "structure_relaxed_by_DFT": {"cell_angstrom": [[-6.623, 3.118, 0.0], [-6.623, -9.355, 0.0], [0.0, 0.0, 28.802]], "elements": ["F", "F", "F", "F", "F", "F", "F", "F", "F", "F", "F", "F", "Zn", "Zn", "Zn", "Zn", "Zn", "Zn", "Zn", "Zn", "F", "F", "F", "F", "F", "F", "F", "F", "F", "F", "F", "F", "F", "F", "F", "F", "Zn", "Zn", "Zn", "Zn", "Zn", "Zn", "Zn", "Zn", "F", "F", "F", "F", "F", "F", "F", "F", "F", "F", "F", "F", "F", "F", "F", "F", "Zn", "Zn", "Zn", "Zn", "Zn", "Zn", "Zn", "Zn", "F", "F", "F", "F", "Re", "Re", "Re", "Re", "Re", "Re", "Re", "Re", "Re", "Re", "Re", "Re", "Re", "Re", "Re", "Re", "Re", "Re", "Re", "Re", "Re", "Re", "Re", "Re", "Re", "Re", "Re", "Re", "Re", "Re", "Re", "Re", "Re", "Re", "Re", "Re", "Re", "Re", "Re", "Re", "Re", "Re", "Re", "Re", "Re", "Re", "Re", "Re"], "positions_angstrom": [[-9.934, -6.24, 5.5], [-9.934, -3.122, 5.5], [-3.312, -0.003, 5.5], [-3.312, -3.122, 5.5], [-12.018, -4.679, 6.632], [-5.395, -4.679, 6.632], [-5.395, 1.558, 6.632], [-5.395, -1.56, 6.632], [-7.851, -4.679, 6.632], [-7.851, -1.56, 6.632], [-7.851, -7.797, 6.632], [-1.228, -1.56, 6.632], [-6.623, -6.238, 6.827], [-6.623, -3.12, 6.827], [-6.623, 3.117, 6.827], [-6.623, -0.001, 6.827], [-9.934, -4.68, 6.641], [-9.934, -1.562, 6.641], [-3.312, 1.556, 6.641], [-3.312, -1.562, 6.641], [-9.934, -6.238, 8.071], [-9.934, -3.12, 8.071], [-3.311, -0.001, 8.071], [-3.311, -3.12, 8.071], [-6.623, -6.237, 8.789], [-6.623, -3.119, 8.789], [-0.0, -0.0, 8.789], [-6.623, -0.0, 8.789], [-8.628, -4.678, 10.085], [-8.628, -1.559, 10.085], [-8.628, -7.796, 10.085], [-2.005, -1.559, 10.085], [-11.24, -4.678, 10.085], [-4.617, -4.678, 10.085], [-4.617, 1.559, 10.085], [-4.617, -1.559, 10.085], [-9.934, -6.237, 10.085], [-9.934, -3.118, 10.085], [-3.311, 0.0, 10.085], [-3.311, -3.118, 10.085], [-6.623, -4.678, 10.085], [-6.623, -1.559, 10.085], [-6.623, -7.796, 10.085], [-6.623, 1.559, 10.085], [-6.626, -6.238, 11.377], [-6.618, -3.108, 11.365], [-6.626, 3.11, 11.358], [-6.622, 0.002, 11.416], [-9.898, -6.242, 12.085], [-9.978, -3.114, 12.081], [-3.357, -0.022, 12.119], [-3.258, -3.086, 12.115], [-11.961, -4.629, 13.518], [-5.353, -4.71, 13.541], [-5.359, 1.537, 13.572], [-5.284, -1.492, 13.704], [-7.92, -4.712, 13.506], [-7.882, -1.537, 13.557], [-7.904, -7.749, 13.579], [-1.33, -1.619, 13.717], [-6.631, -6.232, 13.331], [-6.686, -3.11, 14.244], [0.089, -0.006, 14.271], [-6.624, 0.002, 13.365], [-9.939, -4.673, 13.32], [-3.328, -4.702, 13.31], [-3.296, 1.586, 13.327], [-3.306, -1.557, 13.423], [-10.15, -6.156, 14.654], [-9.743, -3.172, 14.657], [-3.222, 0.161, 14.695], [-3.393, -3.298, 14.685], [-10.218, -0.807, 16.808], [-7.445, -1.2, 16.782], [-11.354, 1.71, 16.848], [-11.872, -3.233, 16.848], [-9.139, -3.458, 16.759], [-12.998, -0.674, 16.8], [-13.51, -5.567, 16.805], [-10.723, -5.878, 16.769], [-14.617, -3.011, 16.846], [-15.136, -7.924, 16.847], [-12.432, -8.176, 16.795], [-16.282, -5.411, 16.817], [-11.662, -1.613, 18.89], [-8.924, -1.879, 18.849], [-12.794, 0.986, 18.862], [-13.33, -3.937, 18.888], [-10.564, -4.228, 18.86], [-14.443, -1.341, 18.863], [-14.994, -6.283, 18.884], [-12.229, -6.546, 18.855], [-16.104, -3.695, 18.877], [-10.026, 0.715, 18.892], [-13.88, -8.884, 18.869], [-17.748, -6.028, 18.881], [-10.219, -0.883, 21.125], [-7.46, -1.143, 21.125], [-11.323, 1.716, 21.125], [-11.875, -3.222, 21.125], [-9.115, -3.482, 21.125], [-12.978, -0.623, 21.125], [-13.53, -5.56, 21.125], [-10.771, -5.82, 21.125], [-14.634, -2.962, 21.125], [-15.186, -7.899, 21.125], [-12.426, -8.159, 21.125], [-16.29, -5.301, 21.125], [-11.69, -1.576, 23.35], [-8.931, -1.836, 23.35], [-12.794, 1.023, 23.35], [-13.346, -3.915, 23.35], [-10.587, -4.174, 23.35], [-14.45, -1.316, 23.35], [-15.002, -6.253, 23.35], [-12.242, -6.513, 23.35], [-16.106, -3.655, 23.35], [-10.035, 0.763, 23.35], [-13.898, -8.852, 23.35], [-17.761, -5.994, 23.35]]}, "run_times": ["search of a film's placings with PET-MAD (120 atoms): 86 s on 16 vCPUs (AMD EPYC).", "r²SCAN+rVV10 relaxation of a slab, 5 runs (48 to 120 atoms): 41 to 852 s each on 16 vCPUs (AMD EPYC, Intel Xeon).", "r²SCAN+rVV10 levels of a slab (120 atoms): 71 s on 16 vCPUs (AMD EPYC)."]}